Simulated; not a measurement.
{"formula": "Ge4Te2SeS", "space_group": "Fmm2", "property": "orbital make-up of the electronic states", "method": {"name": "r²SCAN+rVV10, with Löwdin's projections of the states", "program": "our DFT code", "known_error": "In our tests on 61 crystals, our DFT code and VASP agreed within 0.05 eV on a centre and 1 point on a share nine times in ten, but another choice of orbitals often changes a share by 10 to 60% of itself, and typically moves a centre by 0.1 eV, or by 0.3 for an early metal's d and 0.7 for a metal's p."}, "notes": ["Our DFT code projects the states on free atoms' orbitals, made orthogonal by Löwdin's method, and our own script averages over energy, so counts and shares are approximate.", "A shell's centre is the mean energy of the middle 80% of its filled states, over all its element's atoms, and its marks are the means around their 10% and 90% points. Its count includes its share of the bonds, so a formally empty shell has one too.", "Energies are from the Fermi level, and states are counted down to −17 eV. A shell may have gaps between its marks, so its centre is a mean and needn't be a level. Weight in a distant band can pull a mark far out, and the centre too.", "Densities of states are of both spins, and are converged to about 5%, except beside narrow peaks and in dips. Those at the Fermi level are averaged over about 0.1 eV, so beside a steep edge they take in its tail.", "The rest of the states lies in shells that aren't named, such as most elements' outer s, or in no orbital, as between the atoms.", "These states are calculated without spin–orbit coupling, which would split Se 4p and Te 5p."], "caution": "The crystal's structure or ground state is in some doubt; see the notes after the results.", "values": {"filled_shells": {"Ge 4s": {"electrons_per_atom": 1.9, "centre_eV": -7.58, "lower_mark_eV": -11.5, "upper_mark_eV": -1.5}, "Ge 4p": {"electrons_per_atom": 2.1, "centre_eV": null, "lower_mark_eV": null, "upper_mark_eV": -1.5}, "Te 5s": {"electrons_per_atom": 1.7, "centre_eV": -11.87, "lower_mark_eV": -13.1, "upper_mark_eV": -6.5}, "Te 5p": {"electrons_per_atom": 4.0, "centre_eV": -3.68, "lower_mark_eV": -8.1, "upper_mark_eV": -1.1}, "Se 4p": {"electrons_per_atom": 4.3, "centre_eV": -3.57, "lower_mark_eV": -7.1, "upper_mark_eV": -1.5}, "S 3p": {"electrons_per_atom": 4.5, "centre_eV": -3.8, "lower_mark_eV": -7.4, "upper_mark_eV": -1.8}}, "states_at_the_fermi_level_per_eV_per_atom": 0.004, "mean_states_per_eV_per_atom_in_ranges_from_the_fermi_level": {"−1.5 to 0 eV": 0.31, "−0.3 to 0 eV": 0.029, "0 to 0.3 eV": 0.006, "0 to 1.5 eV": 0.34}, "shares_at_the_fermi_level_percent": {"Te 5p": 39, "Ge 4p": 31, "Ge 4s": 16, "S 3p": 3, "Se 4p": 2, "the rest": 8}, "states_at_the_fermi_level_per_eV_per_atom_of_its_element": {"Ge 4s": 0.001, "Ge 4p": 0.002, "Te 5s": 0.0, "Te 5p": 0.006, "Se 4p": 0.001, "S 3p": 0.001}}, "structure": {"cell": {"a": 7.957, "b": 11.563, "c": 8.591}, "sites": [["Ge", "8c", 0, 0.2458, 0], ["Ge", "8d", 0.237, 0, 0.2759], ["Te", "8b", 0.25, 0.25, 0.2221], ["Se", "4a", 0, 0, 0.975], ["S", "4a", 0, 0, 0.4553]], "relaxed_in": "r²SCAN+rVV10", "starting_structure": "a calculated one from the Alexandria database"}, "ground_state": {"method": "r²SCAN+rVV10", "program": "our DFT code", "energy_above_hull_meV_per_atom": 100, "magnetic_order": "none"}, "notes_on_the_results": {"notes": ["Part of Ge 4p lies far down, among the s bands, which pull its lower mark down to −11.9 eV, and can pull its centre too, which comes out at −4.41 eV, so neither is given as a value.", "Within 1.5 eV of the Fermi level the density of states, per eV and atom and averaged over about 0.1 eV, is highest (0.72) at +1.35 eV. Within 1.5 eV of the Fermi level it is lowest (0.002) at +0.05 eV.", "The remaining notes are on the crystal's structure and ground state.", "The ground state's bands, in r²SCAN+rVV10, touch or overlap only slightly, and that functional can close a real gap."]}, "run_times": {"this_property": ["Our DFT code, r²SCAN+rVV10 single point with density of states (8 atoms, 6×6×6 k-mesh, 13×13×13 k-mesh for the density of states): 43 s on 16 vCPUs (AMD EPYC)."]}}